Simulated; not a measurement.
{"formula": "Nb4CuSi", "space_group": "P4/mcc", "property": "electron–phonon coupling and superconductivity", "method": {"name": "Harmonic phonons and their coupling to the electrons by linear response in r²SCAN, without spin–orbit coupling, and then the isotropic Eliashberg equations, with an assumed μ* of 0.13, the conventional value (arXiv:cond-mat/9604124), which we take at the phonons' root mean square energy", "program": "dft", "known_error": "In our tests on 39 superconductors it gave 0.3 to 5.5 times the measured transition temperature, and typically 1.3 times, on 20 its λ was typically 1.5 times the value inferred from experiment, and a few metals that hardly superconduct, or don't, got transitions of up to 12 K."}, "notes": ["The mesh of phonons stands for a supercell 12 Å wide. The electrons' smearing of 0.4 eV, with which the phonons were calculated, can hide a weak charge-density wave. For the sums over the Fermi surface, the phonons and their coupling were interpolated onto a much denser mesh.", "Our own script gets the gap at 0 K, which is Δ and not 2Δ, from the isotropic transition by Mitrović's fit, the coherence length from that gap, and the penetration depth from λ and the plasma energy, as means over directions for a crystal without defects."], "caution": "Some of these results are doubtful; see the notes after them.", "values": {"electron_phonon_coupling_lambda": 0.67, "lambda_by_the_element_that_moves": {"Nb": 0.55, "Cu": 0.09, "Si": 0.04}, "three_lowest_branches_share_of_lambda_percent": 23, "most_strongly_coupled_share_of_the_zone_that_gives_half_of_lambda_percent": 45, "superconducting_temperature_K": 4.2, "superconducting_temperature_at_other_mu_star_K": {"0.10": 5.8, "0.16": 2.9}, "superconducting_temperature_anisotropic_K": 4.5, "superconducting_temperature_by_mcmillans_formula_K": 4.5, "superconducting_temperature_by_allen_and_dynes_formula_K": 4.6, "superconducting_gap_meV": 0.65, "gap_spread_percent": 44, "london_penetration_depth_nm": 79, "coherence_length_nm": 52, "sommerfeld_coefficient_with_phonon_enhancement_mJ_per_K2_per_mol_of_formula_units": 21, "states_of_both_spins_at_fermi_level_per_eV_per_atom": 0.88, "plasma_energy_eV": 3.2, "root_mean_square_fermi_speed_1e6_m_per_s": 0.27, "coupling_weighted_logarithmic_mean_phonon_energy_meV": 17, "coupling_weighted_root_mean_square_phonon_energy_meV": 19, "lambda_times_mean_square_phonon_energy_meV2": 250, "phonon_energy_below_which_half_of_lambda_lies_meV": 16, "highest_phonon_energy_meV": 52}, "structure": {"cell": {"a": 6.21, "c": 5.029}, "sites": [["Nb", "8m", 0.1591, 0.3417, 0], ["Cu", "2a", 0, 0, 0.25], ["Si", "2c", 0.5, 0.5, 0.25]], "relaxed_in": "r²SCAN", "starting_structure": "a calculated one from the Materials Project"}, "ground_state": {"method": "r²SCAN", "program": "dft", "energy_above_hull_meV_per_atom": 52, "magnetic_order": "none"}, "notes_on_the_results": {"notes": ["The anisotropic transition temperature is from equations that let the gap vary over the Fermi surface, and follow the density of states away from the Fermi level. At a quarter of that temperature, the middle 90% of the states at the Fermi level have gaps of 0.52 to 0.82 meV, a spread of 44% of their mean.", "With an eighth of the points on the mesh for the Fermi surface, λ comes out within 1%, and the transition within 0.1 K. The full mesh's density of states is within 3% of the converged one. The phonons' own mesh wasn't refined. At q = (0.5, 0, 0) and q = (0.5, 0, 0.5) in the reciprocal axes of the cell that is given, where a distortion would double the primitive cell, the phonons are merely interpolated, so an instability there could be missed."]}, "run_times": {"this_property": ["r²SCAN single point, 2 runs (12 atoms): 6 s (48 k-points) and 23 s (448 k-points) on 4 vCPUs (AMD EPYC).", "r²SCAN relaxation (12 atoms, 180 k-points, 2 steps): 8 s on 16 vCPUs (AMD EPYC).", "r²SCAN DFPT electron–phonon coupling with its ground state, Boltzmann resistivity and Eliashberg equations (12 atoms, 216 k-points, 8-point q-mesh, 4,096-point fine k- and q-mesh): 29 min on 60 vCPUs (AMD EPYC).", "Together these used 29 vCPU-hours."]}}